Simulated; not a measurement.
{"material": "amorphous SiO₂/largely crystalline HfO₂ with an oxide layer of 50% La and 50% Pm", "family": "dipole layers between amorphous silica and largely crystalline hafnia", "design": {"dopant": "La", "codopant": "Pm", "share": 50}, "added_cations_1e14_per_cm2": {"La": 3.63, "Pm": 3.63}, "method": "Learned potentials made this structure. NEP89 quenched the two films, and PET-MAD relaxed them, and then, with every mass set to 25 u, melted the middle of the stack at 5000 K, held it at 3200 K for 4.5 ps, cooled it to 1400 K in 9 ps and then to 100 K, and relaxed it. r²SCAN in our DFT code at 500 eV (PAW, Γ point, dipole correction) then relaxed it for up to 12 steps, towards 0.12 eV/Å. Atoms tagged 0 stayed where the potentials put them, and those tagged 2 moved as one body. The undoped stacks' and crystalline oxides' values were calculated beforehand in our DFT code, with the same PAW files. A threshold shift is the vacuum step of a blank, which is the same stack with a layer of HfO₂, less this stack's. The learned potential is poor for open 4f shells, so it melted La in place of Pm, and only the DFT relaxation tells the two apart. There Pm is trivalent, with its 4f electrons held in the core, so their levels are left out of the gap.", "check_against_measurements": "This method missed its check: for six elements, differences between mean shifts were 0.32 V off, where 0.25 was allowed and predicting no change gives 0.44. That supports a large change's direction, and not its size. The other quantities are unchecked. No measured shift was compared for Pm.", "limits": "There is no silicon channel, gate metal or fixed charge, and the layer was put at the interface by hand. The potentials have no explicit long-range electrostatics. PET-MAD's energies favour large dipoles more than r²SCAN's do, so it probably exaggerates differences between layers. The slab's free faces can set its gap. The melt's height is fixed by an assumed volume for each oxide, which the added thickness mostly repeats.", "note": "This is one small glass. Its step scatters from glass to glass by 0.6 to 1.2 V, depending on the layer, so only the mean of many is a prediction. A state's shares are as our DFT code divides it among the atoms, and another division would give other shares.", "caution": "Some of these results are doubtful; see the notes after them.", "zero_of_the_shifts": "The blank only adds HfO₂ to HfO₂, which should shift nothing, yet its vacuum step lies 0.26 ± 0.05 V from that of the stack with no layer, for an unknown cause. So the zero of these shifts is unsure by about that much, and those from the blank were mostly more negative than the measured ones.", "threshold_shift_of_all_cells_V": {"mean": -0.675, "standard_error": 0.064, "cells": 128, "mean_from_the_stack_with_no_layer": -0.411}, "r2SCAN": {"vacuum_step_hafnia_less_silica_eV": -1.054, "slab_gap_eV": 3.878, "highest_filled_state_shares": {"Si": 0.0, "O": 0.94, "Hf": 0.02, "La": 0.03, "Pm": 0.02}, "lowest_empty_state_shares": {"Si": 0.0, "O": 0.44, "Hf": 0.56, "La": 0.0, "Pm": 0.0}, "threshold_shift_V": -0.472, "largest_force_left_eV_per_angstrom": 0.082, "dopants": {"La": {"effective_coordination_number": 4.46, "oxygen_bond_angstrom": 2.359, "share_of_its_oxygens_on_Si": 0.64, "share_of_its_oxygens_on_Hf": 0.29}, "Pm": {"effective_coordination_number": 5.13, "oxygen_bond_angstrom": 2.354, "share_of_its_oxygens_on_Si": 0.53, "share_of_its_oxygens_on_Hf": 0.47}}, "Si_O_Si_bridges": 40, "oxygens_on_one_Si": 16, "O_O_bonds": 0}, "structure_from_the_learned_potentials": {"cell_angstrom": [10.5, 10.5, 30.0], "elements": "Si Si O O Si O Si O Si Si O O O O O O Si O O Si O O Si O O O O O Si O O O O Si O O Si Si O O Si O Si Si O O Si Si O O O O O O Si O O O O O O O Si O O Si O Si Si O O Si O O O Hf Hf O Hf Hf O Hf Hf O O O O O O Hf O O O O O O O O O Hf Hf O O O Hf Hf O O O Hf O O O O Hf O Hf O O Hf Hf O Hf Hf Hf Hf O O O O O Hf O Hf O O O O O Hf O O O Hf O O La O La O La O O O O Pm Pm O O O Pm Pm La O", "tags": "10101111000111100010000110110000000110011110001110101001110001100001000111221222111212212211122122212112111212222121112212112121112222112121112211111111111111111111", "positions_angstrom": [[9.916, 4.999, 11.171], [3.743, 7.962, 6.494], [7.338, 6.749, 15.385], [6.683, 7.696, 8.389], [6.652, 5.409, 14.77], [9.833, 6.319, 10.233], [9.129, 8.528, 12.714], [2.732, 5.668, 9.649], [7.82, 4.75, 7.547], [2.595, 2.684, 7.824], [5.491, 1.182, 6.661], [0.787, 1.96, 13.869], [6.217, 5.684, 13.204], [6.053, 10.035, 10.846], [8.352, 7.094, 12.622], [7.615, 5.301, 9.066], [2.109, 6.927, 8.804], [10.08, 1.79, 8.66], [6.382, 6.552, 10.863], [6.416, 6.373, 9.274], [4.412, 10.348, 8.623], [3.906, 3.559, 8.143], [4.159, 0.345, 7.086], [9.594, 8.797, 11.115], [1.022, 3.703, 16.473], [9.396, 4.462, 7.384], [2.312, 5.201, 14.743], [5.27, 2.726, 12.791], [6.806, 7.455, 6.778], [1.114, 6.364, 7.672], [6.284, 1.548, 9.157], [2.072, 2.208, 9.26], [2.573, 7.153, 5.642], [4.028, 4.717, 9.264], [5.128, 5.672, 8.611], [8.368, 4.739, 11.732], [10.135, 7.876, 9.9], [6.64, 1.864, 7.592], [7.368, 5.939, 6.522], [10.477, 3.774, 10.251], [1.586, 1.539, 12.54], [0.456, 5.17, 12.415], [3.177, 9.442, 13.54], [9.496, 8.738, 6.85], [3.752, 9.564, 6.194], [1.523, 3.654, 7.15], [4.192, 2.713, 11.648], [0.54, 2.298, 9.864], [4.318, 4.132, 10.758], [0.493, 5.216, 5.454], [5.342, 5.01, 15.642], [6.892, 3.44, 7.314], [8.051, 9.556, 13.333], [9.544, 8.254, 8.411], [1.056, 6.641, 6.08], [10.414, 8.371, 13.661], [1.289, 7.889, 9.811], [0.598, 1.435, 11.232], [3.296, 7.754, 8.059], [2.926, 1.389, 6.933], [8.011, 1.134, 7.194], [2.475, 0.174, 12.657], [2.532, 4.229, 16.088], [10.473, 7.84, 5.897], [5.292, 7.533, 6.162], [9.605, 1.288, 7.166], [10.063, 10.273, 6.784], [5.277, 0.464, 9.847], [0.107, 3.94, 6.446], [7.954, 8.522, 6.307], [10.096, 2.412, 6.058], [7.341, 5.998, 12.072], [2.503, 10.17, 17.686], [8.742, 9.472, 20.281], [1.804, 3.924, 22.729], [8.524, 0.422, 24.11], [4.311, 3.903, 20.416], [4.523, 7.428, 22.535], [3.277, 0.425, 24.12], [5.938, 2.174, 23.01], [9.735, 5.051, 18.448], [2.764, 7.556, 20.774], [3.756, 8.728, 18.025], [9.775, 3.927, 22.524], [8.043, 6.885, 19.736], [9.774, 0.425, 22.528], [4.573, 2.178, 24.487], [3.518, 9.356, 20.166], [4.523, 0.428, 22.532], [0.691, 5.675, 23.01], [4.377, 7.655, 16.424], [8.144, 3.09, 19.537], [8.91, 2.827, 16.692], [9.772, 7.426, 22.525], [1.804, 7.426, 22.73], [4.268, 1.413, 10.722], [9.822, 2.177, 24.484], [7.382, 9.176, 24.534], [7.381, 5.67, 24.539], [8.794, 6.636, 17.243], [5.938, 9.175, 23.012], [10.028, 6.16, 15.781], [5.914, 5.245, 20.929], [2.131, 2.175, 24.546], [6.967, 8.788, 19.182], [8.241, 1.079, 20.657], [0.748, 6.224, 20.745], [2.132, 9.175, 24.545], [0.998, 8.912, 20.9], [3.276, 7.425, 24.122], [7.053, 0.424, 22.719], [4.523, 3.932, 22.535], [1.803, 0.425, 22.732], [7.141, 5.434, 17.616], [0.69, 2.174, 23.014], [6.119, 2.055, 20.965], [9.988, 2.934, 18.443], [10.076, 1.69, 20.258], [9.822, 9.171, 24.485], [8.527, 7.421, 24.111], [7.298, 4.904, 19.543], [7.38, 2.172, 24.533], [5.073, 0.458, 20.138], [1.269, 5.495, 18.889], [0.69, 9.174, 23.013], [9.836, 7.768, 20.267], [7.054, 3.925, 22.72], [5.411, 7.351, 18.809], [6.014, 9.325, 20.944], [5.345, 4.176, 18.705], [7.05, 7.422, 22.726], [3.276, 3.924, 24.121], [9.822, 5.672, 24.482], [8.526, 3.922, 24.109], [2.448, 7.356, 18.825], [1.29, 3.602, 19.267], [4.573, 5.675, 24.496], [3.632, 1.941, 20.052], [2.13, 5.675, 24.541], [4.997, 5.906, 17.424], [7.113, 0.5, 19.187], [4.774, 9.678, 13.667], [4.575, 9.177, 24.491], [5.936, 5.672, 23.018], [5.296, 9.96, 18.258], [3.155, 5.494, 20.383], [6.685, 2.622, 16.492], [7.828, 8.46, 17.367], [9.929, 3.972, 14.774], [7.592, 4.094, 14.768], [1.286, 7.57, 15.176], [2.643, 2.822, 12.217], [6.666, 0.787, 15.24], [10.372, 7.492, 18.363], [2.959, 5.242, 17.341], [6.446, 9.001, 15.44], [2.753, 5.602, 12.537], [2.823, 7.866, 13.113], [2.44, 9.598, 14.987], [3.437, 2.913, 15.948], [1.578, 0.558, 19.662], [6.452, 0.689, 12.819], [1.829, 1.19, 16.023], [0.443, 1.272, 17.809]]}, "structure_after_r2SCAN": {"cell_angstrom": [10.5, 10.5, 30.0], "elements": "Si Si O O Si O Si O Si Si O O O O O O Si O O Si O O Si O O O O O Si O O O O Si O O Si Si O O Si O Si Si O O Si Si O O O O O O Si O O O O O O O Si O O Si O Si Si O O Si O O O Hf Hf O Hf Hf O Hf Hf O O O O O O Hf O O O O O O O O O Hf Hf O O O Hf Hf O O O Hf O O O O Hf O Hf O O Hf Hf O Hf Hf Hf Hf O O O O O Hf O Hf O O O O O Hf O O O Hf O O La O La O La O O O O Pm Pm O O O Pm Pm La O", "tags": "10101111000111100010000110110000000110011110001110101001110001100001000111221222111212212211122122212112111212222121112212112121112222112121112211111111111111111111", "positions_angstrom": [[9.933, 4.986, 11.14], [3.743, 7.962, 6.494], [7.348, 6.573, 15.296], [6.683, 7.696, 8.389], [6.666, 5.227, 14.688], [9.875, 6.293, 10.189], [9.068, 8.494, 12.691], [2.728, 5.663, 9.646], [7.82, 4.75, 7.547], [2.595, 2.684, 7.824], [5.491, 1.182, 6.661], [0.802, 1.8, 13.808], [6.22, 5.536, 13.137], [6.018, 10.026, 10.851], [8.33, 7.044, 12.591], [7.615, 5.301, 9.066], [2.109, 6.927, 8.804], [10.08, 1.79, 8.66], [6.373, 6.546, 10.858], [6.416, 6.373, 9.274], [4.412, 10.348, 8.623], [3.906, 3.559, 8.143], [4.159, 0.345, 7.086], [9.558, 8.767, 11.103], [1.08, 3.546, 16.371], [9.396, 4.462, 7.384], [2.354, 5.031, 14.612], [5.353, 2.577, 12.697], [6.806, 7.455, 6.778], [1.114, 6.364, 7.672], [6.284, 1.548, 9.157], [2.072, 2.208, 9.26], [2.573, 7.153, 5.642], [4.028, 4.717, 9.264], [5.128, 5.672, 8.611], [8.388, 4.711, 11.67], [10.138, 7.866, 9.892], [6.64, 1.864, 7.592], [7.368, 5.939, 6.522], [10.495, 3.726, 10.274], [1.64, 1.413, 12.496], [0.472, 5.163, 12.382], [3.157, 9.236, 13.489], [9.496, 8.738, 6.85], [3.752, 9.564, 6.194], [1.523, 3.654, 7.15], [4.219, 2.656, 11.617], [0.552, 2.26, 9.866], [4.283, 4.122, 10.774], [0.493, 5.216, 5.454], [5.366, 4.832, 15.57], [6.892, 3.44, 7.314], [7.948, 9.476, 13.318], [9.544, 8.254, 8.411], [1.056, 6.641, 6.08], [10.338, 8.375, 13.656], [1.291, 7.908, 9.792], [0.647, 1.335, 11.19], [3.296, 7.754, 8.059], [2.926, 1.389, 6.933], [8.011, 1.134, 7.194], [2.528, 0.043, 12.642], [2.584, 4.067, 15.95], [10.473, 7.84, 5.897], [5.292, 7.533, 6.162], [9.605, 1.288, 7.166], [10.063, 10.273, 6.784], [5.276, 0.466, 9.843], [0.107, 3.94, 6.446], [7.954, 8.522, 6.307], [10.096, 2.412, 6.058], [7.337, 5.938, 12.037], [2.663, 10.13, 17.619], [8.79, 9.326, 20.105], [1.83, 3.794, 22.534], [8.549, 0.293, 23.916], [4.336, 3.734, 20.231], [4.548, 7.299, 22.34], [3.302, 0.296, 23.925], [5.963, 2.045, 22.815], [9.766, 4.882, 18.318], [2.805, 7.411, 20.58], [3.818, 8.593, 17.866], [9.8, 3.798, 22.329], [8.101, 6.728, 19.56], [9.799, 0.296, 22.333], [4.598, 2.049, 24.292], [3.569, 9.21, 20.013], [4.548, 0.299, 22.337], [0.716, 5.546, 22.815], [4.518, 7.534, 16.283], [8.218, 2.894, 19.408], [8.969, 2.63, 16.588], [9.797, 7.297, 22.33], [1.829, 7.297, 22.535], [4.202, 1.407, 10.63], [9.847, 2.048, 24.289], [7.407, 9.046, 24.339], [7.406, 5.541, 24.344], [8.794, 6.464, 17.11], [5.963, 9.046, 22.817], [10.013, 5.94, 15.649], [5.95, 5.096, 20.74], [2.156, 2.046, 24.351], [7.016, 8.657, 19.018], [8.327, 0.926, 20.491], [0.806, 6.106, 20.56], [2.157, 9.046, 24.35], [1.035, 8.81, 20.694], [3.301, 7.296, 23.927], [7.078, 0.295, 22.524], [4.548, 3.803, 22.34], [1.828, 0.296, 22.537], [7.168, 5.264, 17.515], [0.716, 2.045, 22.819], [6.114, 1.946, 20.776], [10.072, 2.756, 18.325], [10.197, 1.523, 20.152], [9.848, 9.042, 24.29], [8.552, 7.292, 23.916], [7.373, 4.72, 19.418], [7.405, 2.043, 24.338], [5.112, 0.323, 19.965], [1.318, 5.342, 18.71], [0.715, 9.045, 22.818], [9.892, 7.636, 20.066], [7.079, 3.796, 22.525], [5.435, 7.218, 18.693], [6.069, 9.212, 20.77], [5.404, 3.96, 18.545], [7.075, 7.293, 22.532], [3.301, 3.795, 23.926], [9.847, 5.543, 24.286], [8.551, 3.793, 23.914], [2.481, 7.236, 18.626], [1.363, 3.464, 19.13], [4.598, 5.546, 24.301], [3.628, 1.766, 19.888], [2.155, 5.546, 24.346], [5.036, 5.747, 17.327], [7.186, 0.385, 19.014], [4.757, 9.425, 13.636], [4.6, 9.048, 24.296], [5.961, 5.543, 22.823], [5.382, 9.797, 18.117], [3.215, 5.355, 20.162], [6.704, 2.426, 16.45], [7.857, 8.318, 17.204], [9.945, 3.759, 14.688], [7.613, 3.921, 14.685], [1.21, 7.376, 15.057], [2.68, 2.728, 12.229], [6.518, 0.579, 15.253], [10.41, 7.337, 18.158], [3.002, 5.097, 17.191], [6.45, 8.781, 15.368], [2.708, 5.468, 12.456], [2.77, 7.695, 13.004], [2.431, 9.372, 14.943], [3.487, 2.752, 15.819], [1.682, 0.408, 19.54], [6.264, 0.479, 12.896], [1.89, 1.022, 15.936], [0.506, 1.083, 17.717]]}, "notes_on_the_results": {"known_limit": "Where our DFT code holds a lanthanide's 4f shell in the core, it uses pslibrary's PAW files with an added f projector. That projector was set by agreement with VASP, so a repeat in VASP isn't wholly independent. "}, "run_times": ["melt and quench of 2 cells with the learned potential PET-MAD, 64 runs (164 atoms): 2,078 to 4,706 s each on 4 vCPUs (AMD EPYC, Intel Xeon).", "r²SCAN relaxation in our DFT code, 128 runs (164 atoms): 149 to 1,070 s each on 16 vCPUs (AMD EPYC, Intel Xeon).", "HSE06 single point in our DFT code, 4 runs (164 atoms): 526 to 915 s each on 16 vCPUs (AMD EPYC, Intel Xeon)."]}